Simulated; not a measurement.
{"material": "amorphous SiO₂/largely crystalline HfO₂ with an oxide layer of 75% Ag and 25% Mg", "family": "dipole layers between amorphous silica and largely crystalline hafnia", "design": {"dopant": "Mg", "codopant": "Ag", "share": 75}, "added_cations_1e14_per_cm2": {"Ag": 5.44, "Mg": 1.81}, "method": "Learned potentials made this structure. NEP89 quenched the two films, and PET-MAD relaxed them, and then, with every mass set to 25 u, melted the middle of the stack at 5000 K, held it at 3200 K for 4.5 ps, cooled it to 1400 K in 9 ps and then to 100 K, and relaxed it. r²SCAN at 500 eV (PAW, Γ point, dipole correction) then relaxed it for up to 12 steps, towards 0.12 eV/Å. Atoms tagged 0 stayed where the potentials put them, and those tagged 2 moved as one body. The undoped stacks' and crystalline oxides' values were calculated beforehand in the DFT code, with the same PAW files. A threshold shift is the vacuum step of a blank, which is the same stack with a layer of HfO₂, less this stack's.", "check_against_measurements": "This method missed its check: for six elements, differences between mean shifts were 0.32 V off, where 0.25 was allowed and predicting no change gives 0.44. That supports a large change's direction, and not its size. The other quantities are unchecked. No measured shift was compared for Ag.", "limits": "There is no silicon channel, gate metal or fixed charge, and the layer was put at the interface by hand. The potentials have no explicit long-range electrostatics. PET-MAD's energies favour large dipoles more than r²SCAN's do, so it probably exaggerates differences between layers. The slab's free faces can set its gap. The melt's height is fixed by an assumed volume for each oxide, which the added thickness mostly repeats.", "note": "This is one small glass. Its step scatters from glass to glass by 0.6 to 1.2 V, depending on the layer, so only the mean of many is a prediction. A state's shares are as the DFT code divides it among the atoms, and another division would give other shares.", "zero_of_the_shifts": "The blank only adds HfO₂ to HfO₂, which should shift nothing, yet its vacuum step lies 0.26 ± 0.05 V from that of the stack with no layer, for an unknown cause. So the zero of these shifts is unsure by about that much, and those from the blank were mostly more negative than the measured ones.", "threshold_shift_of_all_cells_V": {"mean": -0.831, "standard_error": 0.078, "cells": 123, "mean_from_the_stack_with_no_layer": -0.569}, "r2SCAN": {"vacuum_step_hafnia_less_silica_eV": -0.858, "slab_gap_eV": 2.497, "highest_filled_state_shares": {"O": 0.45, "Si": 0.0, "Hf": 0.04, "Ag": 0.5, "Mg": 0.0}, "lowest_empty_state_shares": {"O": 0.46, "Si": 0.05, "Hf": 0.07, "Ag": 0.41, "Mg": 0.01}, "threshold_shift_V": -0.782, "largest_force_left_eV_per_angstrom": 0.093, "dopants": {"Ag": {"effective_coordination_number": 2.48, "oxygen_bond_angstrom": 2.179, "share_of_its_oxygens_on_Si": 0.64, "share_of_its_oxygens_on_Hf": 0.5}, "Mg": {"effective_coordination_number": 4.28, "oxygen_bond_angstrom": 2.027, "share_of_its_oxygens_on_Si": 0.33, "share_of_its_oxygens_on_Hf": 0.89}}, "Si_O_Si_bridges": 41, "oxygens_on_one_Si": 13, "O_O_bonds": 0}, "HSE06_on_that_structure": {"vacuum_step_hafnia_less_silica_eV": -0.936, "slab_gap_eV": 3.592}, "structure_from_the_learned_potentials": {"cell_angstrom": [10.5, 10.5, 28.0], "elements": "O O Si O Si O Si O O O O Si O Si O O Si O O O O O O Si O O O O Si O O O Si Si Si O O Si O O Si O Si O O Si Si O O Si O Si Si O Si Si O O O O O O O O O O O Si O O Si Si O O Hf Hf O O O Hf Hf O O O O Hf Hf O Hf O Hf Hf O O O O O O O Hf Hf O O O O O O O O O Hf Hf O O O Hf Hf O O Hf O Hf O O O O Hf O Hf Hf O Hf Hf O O O O O Hf O Hf O O O O Ag Ag Ag O O Mg Ag Mg Ag O O Ag", "tags": "0000110011101101010100000011000010000101101100111010111101000110010010101112212211121221222121112122111121111221121212222122211122211222121212211111111111111", "positions_angstrom": [[2.664, 7.051, 7.361], [5.564, 3.476, 7.833], [6.219, 0.589, 6.863], [2.446, 10.055, 8.773], [5.821, 3.458, 11.086], [7.041, 2.856, 10.193], [6.163, 3.412, 6.332], [1.375, 8.033, 5.329], [5.799, 0.623, 10.203], [6.841, 6.918, 9.961], [9.399, 8.744, 11.309], [8.824, 4.387, 7.15], [1.563, 3.026, 12.638], [5.691, 3.492, 14.064], [7.292, 1.156, 7.975], [0.124, 6.395, 11.924], [5.41, 6.345, 5.839], [4.202, 6.829, 9.804], [6.736, 7.254, 5.53], [0.172, 10.482, 9.802], [0.376, 8.959, 7.58], [8.032, 5.595, 7.83], [9.531, 3.603, 8.391], [0.558, 3.048, 8.413], [3.46, 4.846, 8.411], [6.916, 9.828, 6.128], [7.32, 4.797, 16.969], [8.096, 6.982, 14.959], [0.179, 8.973, 5.982], [4.008, 6.889, 5.145], [3.392, 2.081, 8.433], [5.607, 4.732, 5.515], [0.542, 3.152, 11.47], [7.649, 8.38, 6.32], [3.836, 6.4, 8.288], [9.908, 4.815, 6.01], [5.872, 1.86, 5.866], [0.525, 10.198, 13.895], [5.21, 6.528, 7.437], [1.095, 8.077, 9.991], [2.768, 8.851, 15.326], [7.77, 8.082, 7.931], [5.499, 6.548, 10.775], [9.404, 6.721, 9.641], [9.162, 8.438, 5.683], [3.307, 0.58, 7.81], [8.004, 6.814, 8.865], [4.121, 9.699, 15.668], [1.628, 8.843, 16.519], [0.934, 4.253, 5.904], [5.947, 5.071, 11.341], [4.21, 3.451, 8.697], [7.142, 1.282, 9.66], [9.526, 3.295, 11.721], [1.025, 9.369, 8.997], [9.712, 10.326, 11.08], [0.987, 2.714, 5.283], [4.444, 3.365, 10.285], [1.383, 4.032, 7.434], [1.86, 5.415, 5.271], [4.829, 0.07, 7.559], [1.087, 3.035, 9.95], [8.388, 0.656, 10.614], [2.594, 0.757, 6.356], [7.766, 3.491, 6.351], [1.99, 9.431, 13.944], [0.278, 0.039, 5.475], [2.464, 6.873, 5.741], [5.194, 7.49, 12.04], [0.528, 1.597, 7.664], [10.293, 7.457, 10.781], [1.073, 1.298, 6.134], [1.97, 3.761, 15.696], [4.527, 4.803, 17.008], [8.526, 5.435, 18.757], [2.344, 8.786, 22.435], [0.874, 8.789, 21.041], [2.141, 3.499, 18.487], [8.845, 8.797, 20.834], [2.346, 1.784, 22.434], [8.369, 8.91, 18.804], [10.189, 1.929, 17.335], [6.9, 9.339, 16.939], [1.199, 0.038, 22.855], [0.643, 0.836, 15.057], [2.346, 5.282, 22.432], [10.262, 3.536, 21.319], [4.699, 3.57, 19.214], [7.599, 5.288, 22.419], [3.644, 7.035, 22.804], [5.008, 7.037, 21.329], [3.226, 1.921, 18.81], [3.642, 0.035, 22.81], [7.468, 7.108, 18.758], [9.93, 3.736, 15.332], [9.853, 9.176, 14.286], [8.845, 1.787, 20.837], [5.568, 2.375, 15.234], [0.877, 5.285, 21.036], [5.006, 0.036, 21.331], [3.236, 5.253, 15.57], [4.518, 6.852, 19.217], [3.037, 7.242, 14.951], [7.453, 0.11, 19.212], [3.591, 8.79, 20.848], [7.262, 1.701, 17.084], [10.028, 7.083, 19.203], [7.129, 4.262, 14.143], [4.498, 4.581, 14.193], [6.121, 8.788, 21.035], [5.01, 3.536, 21.328], [0.486, 3.876, 17.238], [9.976, 3.771, 19.088], [6.123, 1.785, 21.042], [2.055, 5.889, 17.393], [10.264, 7.037, 21.317], [5.803, 0.411, 16.105], [8.896, 7.04, 22.787], [6.453, 0.034, 22.853], [7.598, 8.788, 22.42], [8.849, 5.289, 20.834], [8.461, 5.03, 15.416], [1.198, 3.537, 22.855], [8.894, 0.039, 22.797], [3.595, 1.783, 20.848], [4.729, 1.517, 17.599], [8.252, 8.901, 15.397], [9.805, 5.62, 17.064], [7.6, 1.786, 22.424], [10.26, 0.039, 21.322], [3.643, 3.532, 22.804], [0.517, 0.069, 17.232], [8.548, 1.739, 18.724], [6.123, 5.288, 21.034], [6.454, 3.54, 22.85], [1.201, 7.034, 22.85], [9.538, 8.954, 17.038], [8.893, 3.538, 22.79], [3.484, 5.282, 18.735], [3.595, 5.283, 20.848], [6.022, 3.281, 17.562], [0.877, 1.788, 21.039], [6.455, 7.038, 22.848], [7.394, 3.454, 19.037], [10.013, 10.477, 19.073], [6.893, 0.622, 12.605], [5.362, 8.158, 17.858], [8.513, 5.2, 12.139], [2.128, 0.46, 18.222], [5.701, 2.783, 12.567], [0.856, 2.739, 14.414], [6.553, 7.103, 13.548], [0.556, 7.255, 17.492], [1.602, 6.872, 13.323], [7.023, 10.278, 14.588], [0.044, 0.334, 12.422], [5.36, 9.38, 11.133]]}, "structure_after_r2SCAN": {"cell_angstrom": [10.5, 10.5, 28.0], "elements": "O O Si O Si O Si O O O O Si O Si O O Si O O O O O O Si O O O O Si O O O Si Si Si O O Si O O Si O Si O O Si Si O O Si O Si Si O Si Si O O O O O O O O O O O Si O O Si Si O O Hf Hf O O O Hf Hf O O O O Hf Hf O Hf O Hf Hf O O O O O O O Hf Hf O O O O O O O O O Hf Hf O O O Hf Hf O O Hf O Hf O O O O Hf O Hf Hf O Hf Hf O O O O O Hf O Hf O O O O Ag Ag Ag O O Mg Ag Mg Ag O O Ag", "tags": "0000110011101101010100000011000010000101101100111010111101000110010010101112212211121221222121112122111121111221121212222122211122211222121212211111111111111", "positions_angstrom": [[2.664, 7.051, 7.361], [5.564, 3.476, 7.833], [6.219, 0.589, 6.863], [2.446, 10.055, 8.773], [5.806, 3.546, 11.064], [7.024, 2.95, 10.161], [6.163, 3.412, 6.332], [1.375, 8.033, 5.329], [5.789, 0.73, 10.204], [6.792, 6.978, 9.929], [9.36, 8.889, 11.292], [8.824, 4.387, 7.15], [1.547, 3.221, 12.598], [5.678, 3.803, 13.994], [7.292, 1.156, 7.975], [0.043, 6.58, 12.026], [5.41, 6.345, 5.839], [4.154, 6.875, 9.79], [6.736, 7.254, 5.53], [0.153, 10.535, 9.741], [0.376, 8.959, 7.58], [8.032, 5.595, 7.83], [9.531, 3.603, 8.391], [0.558, 3.048, 8.413], [3.46, 4.846, 8.411], [6.916, 9.828, 6.128], [7.302, 5.18, 16.874], [8.067, 7.36, 14.888], [0.179, 8.973, 5.982], [4.008, 6.889, 5.145], [3.392, 2.081, 8.433], [5.607, 4.732, 5.515], [0.523, 3.268, 11.434], [7.649, 8.38, 6.32], [3.836, 6.4, 8.288], [9.908, 4.815, 6.01], [5.872, 1.86, 5.866], [0.526, 10.499, 13.81], [5.21, 6.528, 7.437], [1.051, 8.13, 10.018], [2.779, 9.218, 15.23], [7.77, 8.082, 7.931], [5.456, 6.63, 10.756], [9.353, 6.769, 9.705], [9.162, 8.438, 5.683], [3.307, 0.58, 7.81], [7.982, 6.819, 8.873], [4.128, 10.079, 15.548], [1.634, 9.232, 16.41], [0.934, 4.253, 5.904], [5.886, 5.155, 11.294], [4.21, 3.451, 8.697], [7.132, 1.374, 9.639], [9.511, 3.495, 11.616], [1.011, 9.396, 8.994], [9.7, 10.457, 11.025], [0.987, 2.714, 5.283], [4.427, 3.366, 10.285], [1.383, 4.032, 7.434], [1.86, 5.415, 5.271], [4.829, 0.07, 7.559], [1.094, 3.036, 9.938], [8.387, 0.782, 10.556], [2.594, 0.757, 6.356], [7.766, 3.491, 6.351], [2.006, 9.767, 13.834], [0.278, 0.039, 5.475], [2.464, 6.873, 5.741], [5.138, 7.586, 12.001], [0.528, 1.597, 7.664], [10.228, 7.569, 10.816], [1.073, 1.298, 6.134], [1.976, 4.101, 15.61], [4.511, 5.178, 16.898], [8.499, 5.841, 18.655], [2.307, 9.194, 22.328], [0.836, 9.197, 20.935], [2.123, 3.89, 18.388], [8.807, 9.206, 20.728], [2.308, 2.192, 22.328], [8.343, 9.311, 18.704], [10.216, 2.322, 17.229], [6.902, 9.706, 16.867], [1.161, 0.446, 22.749], [0.611, 1.152, 14.958], [2.308, 5.69, 22.326], [10.224, 3.944, 21.213], [4.671, 3.975, 19.109], [7.561, 5.696, 22.312], [3.606, 7.443, 22.698], [4.97, 7.445, 21.222], [3.212, 2.318, 18.714], [3.604, 0.444, 22.703], [7.44, 7.506, 18.672], [9.922, 4.124, 15.237], [9.868, 9.461, 14.197], [8.807, 2.195, 20.73], [5.551, 2.756, 15.221], [0.839, 5.693, 20.93], [4.968, 0.445, 21.225], [3.237, 5.595, 15.456], [4.474, 7.252, 19.096], [3.055, 7.606, 14.872], [7.439, 0.518, 19.108], [3.553, 9.199, 20.742], [7.276, 2.094, 16.994], [10.009, 7.479, 19.091], [7.112, 4.59, 14.062], [4.473, 4.884, 14.067], [6.083, 9.196, 20.929], [4.972, 3.944, 21.222], [0.48, 4.288, 17.141], [9.954, 4.179, 18.973], [6.085, 2.193, 20.936], [2.023, 6.254, 17.262], [10.226, 7.445, 21.211], [5.809, 0.786, 16.058], [8.858, 7.448, 22.68], [6.415, 0.443, 22.747], [7.56, 9.196, 22.314], [8.811, 5.697, 20.727], [8.447, 5.407, 15.331], [1.16, 3.945, 22.749], [8.856, 0.448, 22.691], [3.557, 2.192, 20.742], [4.742, 1.876, 17.549], [8.258, 9.271, 15.321], [9.776, 6.022, 16.949], [7.562, 2.194, 22.318], [10.222, 0.448, 21.215], [3.605, 3.94, 22.698], [0.514, 0.455, 17.148], [8.548, 2.141, 18.618], [6.085, 5.696, 20.928], [6.416, 3.948, 22.743], [1.163, 7.442, 22.744], [9.535, 9.347, 16.941], [8.856, 3.946, 22.684], [3.456, 5.676, 18.624], [3.557, 5.691, 20.742], [6.011, 3.661, 17.478], [0.839, 2.196, 20.933], [6.417, 7.447, 22.742], [7.372, 3.845, 18.95], [9.994, 10.876, 18.972], [6.787, 0.712, 12.508], [5.313, 8.52, 17.706], [8.496, 5.353, 12.232], [2.125, 0.856, 18.121], [5.721, 2.949, 12.576], [0.834, 3.059, 14.379], [6.581, 7.408, 13.446], [0.545, 7.645, 17.384], [1.554, 7.184, 13.336], [7.07, 10.699, 14.547], [0.042, 0.561, 12.311], [5.26, 9.472, 11.076]]}, "run_times": ["melt and quench of 2 cells with the learned potential PET-MAD, 64 runs (157 atoms): 2,581 to 6,597 s each on 4 vCPUs (AMD EPYC, Intel Xeon).", "r²SCAN relaxation, 125 runs (157 atoms): 120 to 1,118 s each on 16 vCPUs (AMD EPYC, Intel Xeon).", "HSE06 single point, 4 runs (157 atoms): 373 to 488 s each on 16 vCPUs (AMD EPYC)."]}